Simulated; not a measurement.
{"formula": "PtS", "space_group": "P4_2/m", "property": "point defect", "of": {"defect": "F on S's site"}, "method": {"name": "DD-RSH-CAM supercell at one k-point, with the atoms held where r²SCAN left them after a search in PBEsol, and corrected for its size", "program": "VASP 6.6.1, with our DFT code for the band gap and the permittivities, our DFT code for the step to the valence-band top, and pydefect 0.10.1 for the correction", "known_error": "Seventeen donors' levels were 0.19 eV from measured ones on average, but the six deeper than 0.1 eV were 0.4 off and the worst 1.7. Any check of this hybrid's levels against measurement, here or in the notes, used r²SCAN's step from the supercell's highest filled level to the valence-band top. None was repeated with the hybrid's own step, which is used here. That step is calculated in our DFT code, and is taken to be the same in VASP."}, "notes": ["Those differ slightly, which adds to the error of any difference between the runs, and can by itself fail a check.", "Charges from +1 to −1 were calculated, in a supercell of 64 atoms whose images lie 11.3 Å apart. There, at one mean-value k-point, away from Γ, VASP relaxed eight defect structures with PBEsol, and then, with r²SCAN, the best at each charge that the defect held. A relaxation stops, often at its first step in the second functional, once it is predicted to gain under 4 meV more in the first or 8 meV in the second, and that gain is counted. One that runs out of steps may have up to 50 meV left. The size correction (after Kumagai and Oba) uses a static permittivity of 15.3 to 15.9 by axis, from our DFT code's perturbation theory with r²SCAN. That functional gives this crystal a direct gap of only 0.54 eV, so the permittivity is a rough one, from a coarse k-mesh that avoids the points of high symmetry.", "Only the nearest neighbours are listed, so longer bonds may be left out.", "The remaining notes are on the crystal's structure and ground state.", "A real form can lie above another if it is made at high pressure or temperature. DFT can also misrank two forms, as r²SCAN puts rutile above anatase, and hcp Co above bcc."], "caution": "Some of these results are doubtful; see the notes after them.", "values": {"host_band_gap_eV": 1.18, "stable_charges": [1, 0], "further_charges_may_be_stable": true, "transition_levels": [{"charges": "+1/0", "above_valence_band_eV": null, "below_conduction_band_eV": null}]}, "structure": {"cell": {"a": 6.45, "c": 6.616}, "sites": [["Pt", "2c", 0, 0.5, 0], ["Pt", "2e", 0, 0, 0.25], ["Pt", "4j", 0.4709, 0.2556, 0], ["S", "8k", 0.1937, 0.3072, 0.2269]], "relaxed_in": "r²SCAN", "starting_structure": "a calculated one from the Materials Project"}, "ground_state": {"method": "r²SCAN", "program": "our DFT code", "energy_above_hull_meV_per_atom": 36, "magnetic_order": "none"}, "notes_on_the_results": {"notes": ["VASP then ran DD-RSH-CAM on three of the defect's structures and on the perfect cell, with the atoms held. Those are the states that were stable in r²SCAN or might become so, and the hybrid hasn't tested any other charge. The valence-band top is the perfect cell's highest level, moved by DD-RSH-CAM's own step from its k-point to the true top, and the gap of 1.2 eV is DD-RSH-CAM's by our DFT code. These values leave out spin–orbit coupling, which narrows the ground state's gap by 0.07 eV. The step from the perfect cell's highest filled level to the valence-band top is 0.11 eV, by two DD-RSH-CAM runs in our DFT code on r²SCAN's structures: the perfect supercell at its one k-point, and the crystal's own cell on a k-mesh. Having only one k-point shifts that level, usually downwards through the exact exchange, and counting the step from it cancels that error. DD-RSH-CAM's share of exact exchange falls from 100% at short range to 6% at long range, which is the inverse of the crystal's electronic permittivity, and is half way between at 0.3 Å. Where a band edge is made of d levels whose shell isn't full, DD-RSH-CAM's gap can be far too wide: by 1 to 3 eV in the monoxides from MnO to NiO (Liu et al., 2020, J. Phys.: Condens. Matter 32, 015502). In our tests it is 0.7 eV too wide in TiO₂, whose shell is empty, and in LiCoO₂, whose cobalt has no moment, it is 6.5 eV where HSE06 gives 4.2.", "A carrier is widely spread in the hybrid. In so small a cell its exchange with itself and the size correction then make its level too deep, so that isn't settled.", "As the Fermi level rises through the gap, the defect's charge goes from +1 to 0. (+1/0) isn't settled, and came out 0.94 eV above the valence-band top and 0.23 eV below the conduction-band bottom. No negative state was found to be stable in the gap (though the crossing (0/−1) lies only 0.06 eV inside the conduction band).", "Counting from the valence-band top, the study from r²SCAN's energies, in HSE06's gap of 1.3 eV, has (+1/0) shallow, about 0.039 eV from the conduction-band bottom by a hydrogen-like model.", "At a charge of +1, it has 4 Pt at 2.28 to 2.43 Å, where S had 4 Pt at 2.32 to 2.36 Å. At a charge of 0, with one unpaired electron and 44% of the atoms' spin on three Pt, it has 4 Pt at 2.28 to 2.45 Å, where S had 4 Pt at 2.32 to 2.36 Å.", "At a charge of 0 a carrier has a wide orbital, which in so small a cell gains up to 0.12 eV too much by exchange with itself, so it may be bound that much less.", "At a charge of −1 the extra electrons spread widely from each of the search's usual starting structures that settled in PBEsol, whose conduction band lies too low. So four distorted starting structures were relaxed again at a k-point where that band lies 0.26 eV higher. None gave a settled structure with those electrons localised in the gap. A DX centre isn't ruled out.", "The remaining notes are on the crystal's structure and ground state.", "The crystal lies 36 meV per atom above another structure of this formula, a measured one (COD 1011334) in space group P4_2/mmc.", "In r²SCAN, a gap as narrow as this crystal's is often half the real one, or less."]}, "run_times": {"this_property": ["Our DFT code, r²SCAN DFPT permittivity and Born charges with their ground state (16 atoms, 128 k-points, further k-points of its own for the field's response): 70 s on 16 vCPUs (AMD EPYC).", "Our DFT code, RPA@r²SCAN dielectric matrix at one q-point with its ground state (16 atoms, 2 k-points, 1,148 empty bands, 150 eV screening cutoff): 28 s on 16 vCPUs (AMD EPYC).", "Our DFT code, DD-RSH-CAM single point (16 atoms, 54 k-points): 71 s on 16 vCPUs (AMD EPYC).", "Our DFT code, DD-RSH-CAM's screened stand-in single point with band energies (16 atoms, 54 k-points, bands at 5 k-points): 2.0 min on 16 vCPUs (AMD EPYC).", "Our DFT code, r²SCAN single point (16 atoms, 36 k-points): 6 s on 4 vCPUs (AMD EPYC).", "Our DFT code, HSE06 single point with band energies (16 atoms, 54 k-points, bands at 5 k-points): 1.7 min on 16 vCPUs (AMD EPYC).", "Our DFT code, r²SCAN single point with band energies (16 atoms, 5×5×5 k-mesh, bands at 4 k-points): 14 s on 4 vCPUs (AMD EPYC).", "Our DFT code, r²SCAN DFPT permittivity and Born charges with their ground state (16 atoms, 32 k-points): 2.5 min on 16 vCPUs (AMD EPYC).", "Our DFT code, r²SCAN DFPT Γ-point phonons with their ground state (16 atoms, 32 k-points): 10 min on 16 vCPUs (AMD EPYC).", "pydefect, finite-size charge corrections, 10 runs: 1 to 3 s each on 4 vCPUs, summing to 17 s.", "Our DFT code, DD-RSH-CAM single point of the perfect supercell for the step to the valence-band top (64 atoms, 1 k-point): 34 s on 16 vCPUs (Intel Xeon).", "Our DFT code, DD-RSH-CAM single point with band edges for the step to the valence-band top (16 atoms, 64 k-points): 21 s on 16 vCPUs (Intel Xeon).", "Its runs, timed or not, include those on the perfect crystal, and the semilocal search for the defect's structures."]}}